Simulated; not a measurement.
{"formula": "Ag2MgSnTe4", "space_group": "I-42m", "property": "Seebeck coefficient against doping and temperature", "of": {"carriers": "electrons"}, "method": {"name": "Boltzmann equation at a constant relaxation time, on HSE06's bands with spin–orbit coupling, as our own script fitted them to its levels and r²SCAN's", "program": "The DFT code and BoltzTraP2 26.3.1", "known_error": "In our tests on 16 doped crystals with gaps under 1 eV in r²SCAN, it missed 66 measured coefficients by 20 μV/K in the median, and nine in ten by under 70."}, "notes": ["BoltzTraP2 interpolated the bands from 148 k-points that symmetry leaves distinct, and misses further points near the edges by about 1 meV.", "Each mass is that of one parabolic band with as many electrons and the same conductivity or Seebeck coefficient. Those are of the electrons alone, and count the undoped crystal's own among them.", "The values without an axis are for grains of all orientations side by side.", "While one sign of carrier conducts, the coefficient depends on how the relaxation time changes with energy, and not on its length. The second set of values has scattering in proportion to the density of states, which in doped crystals missed measurements by more, nearly always falling short, and sometimes had the wrong sign.", "Doping only moves the Fermi level in the static crystal's bands, which is crude at 10²¹ per cm³. Phonon drag and polarons are left out, and whether the crystal can be so doped or so heated isn't calculated.", "The remaining notes are on the crystal's structure and ground state.", "The ground state's two gaps alone don't show whether spin–orbit coupling has inverted the bands.", "r²SCAN+rVV10 puts Cu's and Ag's filled d levels too high, so such a compound's gap is typically 0.6 to 1.1 eV too narrow, and can close.", "With spin–orbit coupling a gap in r²SCAN+rVV10 is usually too narrow, unless the bands are inverted, so it needn't be nearer the real one than the gap without."], "caution": "Some of these results are doubtful; see the notes after them.", "structure": {"cell": {"a": 6.396, "c": 12.93}, "sites": [["Ag", "4d", 0, 0.5, 0.25], ["Mg", "2a", 0, 0, 0], ["Sn", "2b", 0, 0, 0.5], ["Te", "8i", 0.2478, 0.2478, 0.3726]], "relaxed_in": "r²SCAN+rVV10", "starting_structure": "a calculated one, made by putting other elements into a structure from the Materials Project or the Crystallography Open Database and relaxing it with the learned potential PET-OMat"}, "values": {"net_doping_per_cm3": [1e+18, 1e+19, 1e+20, 1e+21], "seebeck_coefficient_microvolt_per_K": {"300 K": [-228, -100, -70, null], "600 K": [-383, -221, -128, -52], "900 K": [-376, -318, -179, -75]}, "seebeck_coefficient_with_scattering_by_density_of_states_microvolt_per_K": {"300 K": [-164, -19, 7, null], "600 K": [-264, -87, 18, 11], "900 K": [-320, -162, -15, 13]}, "seebeck_coefficient_by_axis_microvolt_per_K": {"a": {"300 K": [-229, -103, -76, null], "600 K": [-390, -230, -138, -57], "900 K": [-395, -332, -192, -81]}, "c": {"300 K": [-227, -95, -55, null], "600 K": [-365, -199, -95, -14], "900 K": [-326, -279, -134, -26]}}, "conductivity_over_relaxation_time_1e18_per_ohm_m_s": {"300 K": [0.21, 1.6, 8.7, null], "600 K": [0.14, 1.2, 7.6, 36], "900 K": [0.12, 0.86, 6.4, 34]}, "conductivity_over_relaxation_time_by_axis_1e18_per_ohm_m_s": {"a": {"300 K": [0.21, 1.6, 9.6, null], "600 K": [0.15, 1.3, 8.7, 48], "900 K": [0.14, 0.96, 7.5, 45]}, "c": {"300 K": [0.2, 1.5, 6.8, null], "600 K": [0.13, 1.1, 5.6, 12], "900 K": [0.1, 0.68, 4.3, 12]}}, "undoped_seebeck_coefficient_microvolt_per_K": {"600 K": -294, "900 K": -148}, "undoped_seebeck_coefficient_with_scattering_by_density_of_states_microvolt_per_K": {"600 K": -525, "900 K": -340}, "undoped_seebeck_coefficient_by_axis_microvolt_per_K": {"a": {"600 K": -303, "900 K": -175}, "c": {"600 K": -274, "900 K": -81}}, "undoped_conductivity_over_relaxation_time_1e18_per_ohm_m_s": {"600 K": 0.0048, "900 K": 0.076}, "undoped_conductivity_over_relaxation_time_by_axis_1e18_per_ohm_m_s": {"a": {"600 K": 0.005, "900 K": 0.082}, "c": {"600 K": 0.0044, "900 K": 0.065}}, "undoped_carriers_of_each_sign_per_cm3": {"600 K": 2.5e+16, "900 K": 5.6e+17}, "fermi_level_above_the_conduction_band_bottom_eV": {"300 K": [0.01, 0.11, 0.26, null], "600 K": [-0.08, 0.06, 0.23, 0.5], "900 K": [-0.2, -0.03, 0.18, 0.48]}, "conductivity_mass_in_electron_masses": {"300 K": [0.14, 0.18, 0.33, null], "600 K": [0.2, 0.23, 0.37, 0.78], "900 K": [0.31, 0.33, 0.44, 0.83]}, "seebeck_mass_in_electron_masses": {"300 K": [0.12, 0.17, 0.52, null], "600 K": [0.21, 0.27, 0.53, 0.88], "900 K": [0.37, 0.4, 0.57, 0.86]}, "highest_power_factor_over_relaxation_time_1e10_W_per_m_K2_s": {"300 K": 4.3, "600 K": 13, "900 K": 23}, "doping_at_that_power_factor_per_cm3": {"300 K": 1e+20, "600 K": 2e+20, "900 K": 3e+20}, "seebeck_coefficient_at_that_power_factor_microvolt_per_K": {"300 K": -71, "600 K": -107, "900 K": -127}, "with_a_coefficient_of_at_least_100_microvolt_per_K": {"highest_power_factor_over_relaxation_time_1e10_W_per_m_K2_s": {"300 K": 1.6}, "doping_at_that_power_factor_per_cm3": {"300 K": 1e+19}, "seebeck_coefficient_at_that_power_factor_microvolt_per_K": {"300 K": -100}}, "gap_of_these_bands_eV": 0.64}, "ground_state": {"method": "r²SCAN+rVV10", "program": "dft", "energy_above_hull_meV_per_atom": 42, "magnetic_order": "none"}, "notes_on_the_results": {"notes": ["The bands are r²SCAN's, corrected by a fit to HSE06's own levels at 35 k-points. Near the edges the fit misses a point that is left out of it by about 4 meV, on average.", "The bands have a gap of 0.64 eV, against a gap of 0.24 eV in r²SCAN with spin–orbit coupling.", "Within 0.3 eV of their bottom, the conduction bands have minima at Γ (one valley) and at the zone-boundary point k = (0.5, 0.5, 0) (2 valleys, 0.17 eV higher). Here k is in the reciprocal axes of the conventional cell. Valleys with a barrier of under 15 meV between them count as one.", "The undoped crystal's own electrons and holes change the coefficient by 10 μV/K or more up to 10¹⁸ per cm³ at 900 K, and the second set's often at heavier doping and lower temperature too. Those values hang on the gap, and on giving electrons and holes the same relaxation time.", "The undoped values hang on the gap, and the coefficient above all on the assumption that electrons and holes have the same relaxation time. At 600 K they hold only for a perfect crystal, since a real one's defects can outnumber so few carriers. At 300 K the gap is too wide for the sums to give them.", "A null Seebeck coefficient at one doping is where the Fermi level would lie over 0.5 eV beyond the gap, which wasn't calculated.", "The highest power factor is sought among the dopings of 10¹⁷ to 10²¹ per cm³ that give the coefficient the carriers' own sign, and leave the Fermi level within 0.5 eV of the gap. At 300 K its coefficient is under 100 μV/K in size, so the carriers' own conduction of heat would leave a poor thermoelectric.", "The remaining notes are on the crystal's structure and ground state.", "Another structure of this formula, one from Alexandria in space group I-4, lies 8 meV per atom below the crystal."]}, "run_times": {"this_property": ["r²SCAN single point, 2 runs (8 atoms): 8 s (32 k-points) and 11 s (147 k-points) on 4 vCPUs (AMD EPYC).", "r²SCAN single point with band energies, 2 runs (8 atoms, 5×5×5 k-mesh): 11 s (bands at 3 k-points) and 21 s (bands at 61 k-points) on 4 vCPUs (AMD EPYC).", "r²SCAN+SOC single point with band energies, 5 runs (8 atoms, 75 k-points): from 14 s (bands at 20 k-points) to 38 s (bands at 83 k-points) on 16 vCPUs, summing to 2.2 min.", "r²SCAN+SOC single point with band energies (8 atoms, 75 k-points, bands at 5 k-points): 27 s on 4 vCPUs (Intel Xeon 6975P-C).", "Gaussian-process model of a hybrid's correction to the bands, 3 runs: 1 s each on 4 vCPUs (Intel Xeon), summing to 3 s.", "HSE06+SOC single point with band energies, 2 runs (8 atoms, 16 k-points, light settings): 1.9 min (bands at 12 k-points) and 3.0 min (bands at 18 k-points) on 16 vCPUs.", "BoltzTraP2, band interpolation and Boltzmann transport (8 atoms, 8 bands, 148 irreducible k-points): 5 s on 4 vCPUs (Intel Xeon).", "BoltzTraP2, band interpolation and search for valleys (8 atoms, 8 bands, 148 irreducible k-points): 6 s on 4 vCPUs (Intel Xeon).", "Together these used 2.0 vCPU-hours."]}}